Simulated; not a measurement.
{"material": "IrO₂ on GaAs(110)", "family": "semiconductors under one contact", "design": {"semiconductor": "GaAs", "face": "(110)", "contact": "IrO2"}, "name": "IrO₂ on GaAs(110)", "semiconductor": "GaAs", "semiconductor_face": "(110)", "contact": "IrO2", "contact_structure": "rutile type", "contact_space_group": "P4_2/mnm", "spin": "none, so any magnetic order is left out", "terminating_element": null, "segregated_element": null, "method": "Periodic cells of alternating semiconductor and contact, each with two interfaces and its own orientation of the contact, which takes the strain. The learned potential PET-MAD chose each cell's endings and arrangement. Our DFT code then relaxed all but the semiconductor's middle in r²SCAN (PAW, 480 eV). A barrier joins r²SCAN's Fermi level to the bulk's HSE06 band edges through the electrostatic potential in that middle, with spin–orbit coupling in the valence edge. It and the interface energy are means of the cell's two interfaces. The interface energy is against the bulk semiconductor and the strained contact, whose strain energy is the learned potential's, at the chemical potentials given, and against the pure element for any added atoms. A relaxation has settled once its forces are under 0.12 eV/Å and the next step promises under 0.03 eV, or once they are under 0.35 eV/Å and two steps have gained under 0.03 eV.", "check_against_measurements": {"summary": "The calculated electron barriers were compared with 84 published values, for cleanly laid metals and a few silicides on 16 semiconductors, and their difference between two semiconductors under one contact was 0.42 eV off (root mean square), or 0.38 eV without two partly finished cases. Diamond, SiC, GaN and ZnO were then set aside, as their barriers had been 0.6 to 1.2 eV off in separate checks of changing the contact, and on the other eleven it was 0.30 eV off, against 0.58 eV for predicting none, with barriers that were 0.16 eV too low on average, and nearly 0.4 eV on ZnS, ZnTe and CdTe. The difference between two contacts on one III–V crystal was worse than predicting none, and so was that between two nitrides or other such compounds on Si or Ge. On Ge, counting a later comparison, six of the seven contacts that were calculated under 0.35 eV measure 0.49 to 0.60. The ordered alloys, InAs, GaSb, AlSb, AlP, BP, BAs, BeTe, CdSe, the polar faces of CdS, compound contacts on any of these but Si and Ge, hole barriers, interface energies and the effect of changing the face are unchecked.", "properties": {"electron barrier": {"bar": "missed, with an error in a change of 0.42 eV, against a bar of 0.40 and 1.50 for predicting no change, once two partly finished cases are counted", "least_change_taken_as_resolved": "0.45 eV"}}, "failed": {"a barrier's change between two contacts on one III–V crystal": "an error in a change of 0.22 eV, against a bar of 0.40 and 0.17 for predicting no change", "a barrier's change between two nitrides or other such compounds on Si or Ge": "an error in a change of 0.36 eV, against a bar of 0.40 and 0.26 for predicting no change"}}, "notes": ["arsenic's chemical potential is against its layers as r²SCAN relaxed them, which lie much further apart than in grey arsenic", "every interface is clean and at 0 K; the search lets the outer 3 to 4 Å of each crystal mix, which for a reactive metal can take up most or all of the contact, as that may be only 11 Å thick", "the search is short and can miss the lowest arrangement, and the barriers have no image lowering or band bending", "the k-mesh is shifted to leave out the zone's centre, so states at a band's very edge aren't sampled; a negative barrier means that the Fermi level lies in the band, and its size is rough", "VASP supplied the band edges' small steps from the k-mesh to the true extrema, and the spin–orbit shift"], "caution": "Some of these results are doubtful; see the notes after them.", "electron_barrier_eV": 0.26, "hole_barrier_eV": 0.97, "hse06_band_gap_eV": 1.23, "interface_energy_J_per_m2": -2.13, "values_are": "means over the cells", "cells_without_a_result": 0, "barrier_standard_error_eV": 0.23, "barrier_standard_error_is": "from the difference between a cell's two interfaces", "chemical_potentials_against_the_elements_eV": {"Ga": -0.45, "As": -0.45, "Ir": -1.42, "O": -0.71}, "cells": [{"contact_face": "(100)", "contact_strains_percent": [3.6, 3.2], "area_angstrom2": 45.5, "formula": "As22Ga26Ir15O39", "electron_barrier_eV": 0.26, "hole_barrier_eV": 0.97, "interface_energy_J_per_m2": -2.13, "rough_electron_barriers_at_the_semiconductors_upper_and_lower_faces_from_the_field_in_its_middle_eV": [0.03, 0.49], "depth_of_the_deepest_atom_whose_bonding_differs_from_the_bulks_angstrom": 3.7, "k_mesh": [6, 4, 1], "largest_force_eV_per_angstrom": 0.082, "relaxation_settled": true, "thickest_mixed_layer_angstrom": 3.5, "contact_atoms": 54, "contact_atoms_over_3.6_angstrom_from_the_semiconductors": 21, "structure_from_the_learned_potential": {"lattice_angstrom": [[0.0, 5.671, 0.0], [-8.019, 0.0, 0.0], [2.072, 1.672, 36.838]], "species": ["O", "O", "O", "O", "O", "O", "Ir", "Ir", "Ir", "O", "O", "O", "Ga", "O", "O", "O", "Ga", "Ga", "Ga", "O", "As", "O", "As", "Ga", "Ga", "As", "As", "Ga", "As", "Ga", "As", "Ga", "As", "Ga", "As", "Ga", "As", "Ga", "As", "Ga", "As", "Ga", "As", "Ga", "As", "Ga", "As", "Ga", "As", "Ga", "As", "Ga", "As", "Ga", "As", "As", "As", "Ga", "Ga", "Ga", "As", "As", "O", "Ga", "Ga", "O", "O", "O", "Ga", "O", "O", "O", "Ir", "Ir", "Ir", "O", "O", "O", "O", "O", "O", "Ir", "Ir", "Ir", "O", "O", "O", "O", "O", "O", "Ir", "Ir", "Ir", "O", "O", "O", "O", "O", "O", "Ir", "Ir", "Ir"], "cartesian_positions_angstrom": [[-3.267, 2.162, -15.13], [-0.616, 4.085, -15.145], [-5.953, 0.293, -15.136], [-3.3, 5.033, -14.581], [-0.632, 1.266, -14.572], [-6.04, 3.25, -14.418], [-1.442, 5.247, -13.814], [-4.043, 3.33, -13.781], [-6.795, 1.413, -13.775], [-2.232, 3.6, -12.928], [-7.662, 5.471, -12.894], [-4.947, 1.697, -12.85], [-6.605, 4.024, -12.681], [-4.869, 4.43, -12.236], [-7.581, 2.53, -12.207], [-2.175, 0.638, -12.124], [-1.379, 2.372, -11.866], [-4.143, 0.426, -11.809], [-1.64, 5.156, -10.353], [-1.831, 3.196, -10.245], [-7.28, 5.582, -9.837], [-7.21, 1.611, -9.319], [-3.641, 0.53, -9.385], [-2.165, 2.806, -8.306], [-6.327, 2.657, -8.058], [-4.201, 4.198, -8.042], [-0.096, 4.254, -7.897], [-4.01, 0.0, -6.015], [-6.015, 1.418, -6.015], [0.0, 0.0, -6.015], [-2.005, 1.418, -6.015], [-2.005, 2.835, -4.01], [-4.01, 4.253, -4.01], [-6.015, 2.835, -4.01], [0.0, 4.253, -4.01], [0.0, 0.0, -2.005], [-2.005, 1.418, -2.005], [-4.01, 0.0, -2.005], [-6.015, 1.418, -2.005], [-6.015, 2.835, 0.0], [0.0, 4.253, 0.0], [-2.005, 2.835, 0.0], [-4.01, 4.253, 0.0], [-4.01, 0.0, 2.005], [-6.015, 1.418, 2.005], [0.0, 0.0, 2.005], [-2.005, 1.418, 2.005], [-2.005, 2.835, 4.01], [-4.01, 4.253, 4.01], [-6.015, 2.835, 4.01], [0.0, 4.253, 4.01], [0.0, 0.0, 6.015], [-2.005, 1.418, 6.015], [-4.01, 0.0, 6.015], [-6.015, 1.418, 6.015], [-4.184, 4.091, 7.983], [-0.015, 4.428, 8.094], [-2.047, 2.96, 7.986], [-6.442, 2.523, 8.178], [-3.523, 5.632, 9.669], [-7.468, 0.613, 9.767], [-1.736, 1.569, 10.025], [-4.837, 5.862, 10.802], [-2.088, 2.264, 12.484], [-4.828, 6.118, 12.582], [-1.302, 3.931, 12.809], [-3.892, 2.043, 12.893], [-6.64, 5.846, 12.922], [-7.591, 4.33, 13.326], [-6.52, 2.888, 13.461], [-1.197, 1.013, 13.487], [-3.919, 4.802, 13.498], [-2.124, 5.064, 14.388], [-7.397, 1.311, 14.414], [-4.71, 3.164, 14.407], [-0.136, 5.145, 15.053], [-5.539, 1.49, 15.2], [-2.887, 3.388, 15.213], [-5.563, 4.332, 15.73], [-0.218, 2.455, 15.754], [-2.894, 0.564, 15.738], [-7.379, 4.07, 16.594], [-4.721, 5.987, 16.564], [-2.05, 2.21, 16.567], [-3.885, 1.972, 17.396], [-1.214, 3.863, 17.397], [-6.56, 5.747, 17.39], [-6.556, 2.909, 17.928], [-3.885, 4.803, 17.899], [-1.212, 1.016, 17.893], [-4.716, 3.153, 18.729], [-2.047, 5.04, 18.727], [-7.392, 1.252, 18.726], [-5.556, 1.5, 19.532], [-2.882, 3.393, 19.56], [-0.214, 5.272, 19.552], [-5.55, 4.332, 20.06], [-2.883, 0.545, 20.06], [-0.206, 2.428, 20.062], [-7.392, 4.092, 20.882], [-4.734, 6.01, 20.865], [-2.046, 2.201, 20.886]]}, "structure_relaxed_in_r2scan": {"lattice_angstrom": [[0.0, 5.671, 0.0], [-8.019, 0.0, 0.0], [2.065, 1.665, 36.802]], "species": ["O", "O", "O", "O", "O", "O", "Ir", "Ir", "Ir", "O", "O", "O", "Ga", "O", "O", "O", "Ga", "Ga", "Ga", "O", "As", "O", "As", "Ga", "Ga", "As", "As", "Ga", "As", "Ga", "As", "Ga", "As", "Ga", "As", "Ga", "As", "Ga", "As", "Ga", "As", "Ga", "As", "Ga", "As", "Ga", "As", "Ga", "As", "Ga", "As", "Ga", "As", "Ga", "As", "As", "As", "Ga", "Ga", "Ga", "As", "As", "O", "Ga", "Ga", "O", "O", "O", "Ga", "O", "O", "O", "Ir", "Ir", "Ir", "O", "O", "O", "O", "O", "O", "Ir", "Ir", "Ir", "O", "O", "O", "O", "O", "O", "Ir", "Ir", "Ir", "O", "O", "O", "O", "O", "O", "Ir", "Ir", "Ir"], "cartesian_positions_angstrom": [[-3.265, 2.164, -15.124], [-0.612, 4.088, -15.137], [-5.952, 0.287, -15.124], [-3.294, 5.032, -14.582], [-0.628, 1.267, -14.569], [-6.032, 3.241, -14.423], [-1.441, 5.251, -13.809], [-4.047, 3.343, -13.779], [-6.803, 1.415, -13.77], [-2.232, 3.593, -12.941], [-7.658, 5.477, -12.878], [-4.946, 1.706, -12.851], [-6.605, 4.025, -12.729], [-4.882, 4.45, -12.234], [-7.584, 2.548, -12.2], [-2.183, 0.643, -12.11], [-1.377, 2.38, -11.892], [-4.156, 0.435, -11.831], [-1.674, 5.178, -10.392], [-1.814, 3.228, -10.268], [-7.332, 5.61, -9.827], [-7.316, 1.6, -9.213], [-3.669, 0.562, -9.391], [-2.167, 2.795, -8.349], [-6.314, 2.675, -8.052], [-4.186, 4.21, -8.061], [-0.102, 4.232, -7.894], [-4.01, 0.0, -6.015], [-6.015, 1.418, -6.015], [0.0, 0.0, -6.015], [-2.005, 1.418, -6.015], [-2.005, 2.835, -4.01], [-4.01, 4.253, -4.01], [-6.015, 2.835, -4.01], [0.0, 4.253, -4.01], [0.0, 0.0, -2.005], [-2.005, 1.418, -2.005], [-4.01, 0.0, -2.005], [-6.015, 1.418, -2.005], [-6.015, 2.835, 0.0], [0.0, 4.253, 0.0], [-2.005, 2.835, 0.0], [-4.01, 4.253, 0.0], [-4.01, 0.0, 2.005], [-6.015, 1.418, 2.005], [0.0, 0.0, 2.005], [-2.005, 1.418, 2.005], [-2.005, 2.835, 4.01], [-4.01, 4.253, 4.01], [-6.015, 2.835, 4.01], [0.0, 4.253, 4.01], [0.0, 0.0, 6.015], [-2.005, 1.418, 6.015], [-4.01, 0.0, 6.015], [-6.015, 1.418, 6.015], [-4.164, 4.088, 7.978], [-0.005, 4.425, 8.09], [-2.023, 2.934, 8.016], [-6.39, 2.543, 8.202], [-3.499, 5.62, 9.691], [-7.46, 0.583, 9.764], [-1.721, 1.552, 10.057], [-4.833, 5.814, 10.802], [-2.103, 2.281, 12.537], [-4.832, 6.11, 12.588], [-1.296, 3.931, 12.818], [-3.908, 2.038, 12.875], [-6.636, 5.842, 12.915], [-7.589, 4.336, 13.356], [-6.523, 2.895, 13.45], [-1.203, 1.018, 13.492], [-3.924, 4.802, 13.503], [-2.126, 5.063, 14.382], [-7.394, 1.317, 14.407], [-4.719, 3.166, 14.405], [-0.146, 5.16, 15.05], [-5.546, 1.495, 15.202], [-2.886, 3.389, 15.2], [-5.57, 4.334, 15.729], [-0.221, 2.467, 15.746], [-2.899, 0.573, 15.731], [-7.388, 4.074, 16.592], [-4.732, 5.99, 16.558], [-2.055, 2.214, 16.557], [-3.891, 1.967, 17.379], [-1.214, 3.858, 17.387], [-6.566, 5.739, 17.377], [-6.56, 2.907, 17.915], [-3.889, 4.801, 17.88], [-1.212, 1.012, 17.873], [-4.721, 3.154, 18.712], [-2.053, 5.04, 18.71], [-7.399, 1.252, 18.707], [-5.56, 1.501, 19.507], [-2.891, 3.397, 19.546], [-0.216, 5.275, 19.534], [-5.554, 4.339, 20.041], [-2.89, 0.55, 20.038], [-0.21, 2.433, 20.039], [-7.393, 4.086, 20.852], [-4.736, 6.006, 20.828], [-2.05, 2.196, 20.86]]}}], "notes_on_the_results": {"notes": ["the chemical potentials given are in the middle of the range that the two crystals allow; the search could add or remove atoms at those, as if from a reservoir, and the interface energy includes what that gained; had the two crystals been their only source, with pure elements left over, the same cells would give about −0.7 J/m², or less if those elements reacted in turn", "at electron barriers under 0.23 eV the Fermi level is inside r²SCAN's own conduction band, whose electrons may hold the barrier up", "in its cell the two crystals have mixed, so the interface isn't abrupt: the barrier there is that of the mixed layer found, and not of the contact's own crystal and face, and the interface energy includes the heat of that reaction, as far as this thin cell and short search let it go", "the calculated gap is 0.2 to 0.4 eV narrower than the measured one"]}, "run_times": ["structure search with the learned potential PET-MAD (102 atoms): 443 s on 16 vCPUs (Intel Xeon).", "r²SCAN relaxation in our DFT code (102 atoms): 101 s on 16 vCPUs (AMD EPYC).", "r²SCAN single point in our DFT code (102 atoms): 472 s on 16 vCPUs (AMD EPYC)."]}